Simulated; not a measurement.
{"formula": "BeRe2O8", "space_group": "P-3m1", "property": "orbital make-up of the electronic states", "method": {"name": "r²SCAN+rVV10, with Löwdin's projections of the states", "program": "our DFT code", "known_error": "In our tests on 61 crystals, our DFT code and VASP agreed within 0.05 eV on a centre and 1 point on a share nine times in ten, but another choice of orbitals often changes a share by 10 to 60% of itself, and typically moves a centre by 0.1 eV, or by 0.3 for an early metal's d and 0.7 for a metal's p."}, "notes": ["Our DFT code projects the states on free atoms' orbitals, made orthogonal by Löwdin's method, and our own script averages over energy, so counts and shares are approximate.", "A shell's centre is the mean energy of the middle 80% of its filled states, over all its element's atoms, and its marks are the means around their 10% and 90% points. Its count includes its share of the bonds, so a formally empty shell has one too.", "What a shell has below the lowest energy that is counted, as in the 2s bands of N, O and F, is left out, so its count can be short.", "Energies are from the valence-band top, and states are counted down to −12 eV. A shell may have gaps between its marks, so its centre is a mean and needn't be a level. Weight in a distant band can pull a mark far out, and the centre too.", "The shares of the highest filled and the lowest empty state are means over any states that are degenerate with them. Those within 0.3 eV can differ, since a flatter band nearby can outweigh that state.", "The rest of the states lies in shells that aren't named, such as most elements' outer s, or in no orbital, as between the atoms. Most metals' empty p shells aren't projected on, so their neighbours' counts and shares take in part of that weight.", "These states are calculated without spin–orbit coupling, which would split Re 5d.", "The remaining notes are on the crystal's structure and ground state.", "The gap in r²SCAN+rVV10 is typically 20 to 30% too narrow, by our tests."], "values": {"filled_shells": {"Re 5d": {"electrons_per_atom": 3.9, "centre_eV": -4.48, "lower_mark_eV": -5.7, "upper_mark_eV": -3.4}, "O 2p": {"electrons_per_atom": 4.7, "centre_eV": -2.33, "lower_mark_eV": -5.3, "upper_mark_eV": -0.4}}, "shares_within_0.3_eV_of_the_valence_band_top_percent": {"O 2p": 99, "the rest": 1}, "shares_within_0.3_eV_of_the_conduction_band_bottom_percent": {"Re 5d": 51, "O 2p": 43, "the rest": 6}, "shares_of_the_highest_filled_state_percent": {"O 2p": 99, "the rest": 1}, "shares_of_the_lowest_empty_state_percent": {"Re 5d": 50, "O 2p": 42, "the rest": 8}}, "structure": {"cell": {"a": 5.363, "c": 5.99}, "sites": [["Be", "1a", 0, 0, 0], ["Re", "2d", "1/3", "2/3", 0.2736], ["O", "2d", "1/3", "2/3", 0.5601], ["O", "6i", 0.1583, 0.8417, 0.1767]], "relaxed_in": "r²SCAN+rVV10", "starting_structure": "a calculated one, made by putting other elements into a structure from the Materials Project or the Crystallography Open Database and relaxing it with the learned potential PET-OMat"}, "ground_state": {"method": "r²SCAN+rVV10", "program": "our DFT code", "energy_above_hull_meV_per_atom": 35, "magnetic_order": "none"}, "run_times": {"this_property": ["Our DFT code, r²SCAN+rVV10 single point with density of states (11 atoms, 180 k-points, 1,440-point k-mesh for the density of states): 15 s on 16 vCPUs (Intel Xeon)."]}}